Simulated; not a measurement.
{"formula": "Y3Al2", "space_group": "P4_2/mnm", "property": "thermal expansion", "method": {"name": "the quasi-harmonic approximation to first order (Grüneisen's relation), by finite displacements in r²SCAN", "program": "The DFT code for the forces and stresses, with our own scripts for the phonons and their sums", "known_error": "In our test of r²SCAN on 24 metals, mostly elements, the mean coefficient near 300 K was typically 10% from the measured one, and nine in ten were within 27%, while along an axis r²SCAN and PBEsol differed by up to 7 × 10⁻⁶/K in seven metals, and by 17 in a layered one."}, "notes": ["The phonons are frozen waves at one special wavevector, in a supercell of 80 atoms, with the crystal pulled and pushed by up to 0.8%.", "The modes and the stiffness are kept as at 0 K, so above 300 K a real crystal's coefficient usually rises further than these do.", "The full quasi-harmonic approximation, which lets the crystal soften as it swells and here, as a simplification, takes each frequency as a straight line in the strain, is no surer than the first order.", "The listed modes are at the volume of 0 K, and their Grüneisen parameters are for pressure from all sides. A single mode's is less sure than a group's, above all at a low frequency.", "In a metal the axes are much less sure than their mean.", "Left out are defects, melting and other changes of phase, and any anharmonicity beyond the modes' shift with strain.", "The spins are held in their order of 0 K at every temperature, so the change of volume as that order is lost, as in Invar, is left out too, as is their heat capacity.", "Heat's excitation of an ion's low-lying d or f levels isn't calculated, so where such levels are unequally filled the axes can be far off.", "In our test of r²SCAN on magnetic metals, the mean coefficient was 1% too high for Fe, 18% too high for Co, 19% too low for Ni (against values from memory), and 2.4 times the measured one for Cr, which is near its Néel point.", "A mean coefficient is over the directions, and at one temperature unless a range is named. The bulk moduli are Reuss's bound. Those at 0 and 300 K are the static lattice's at those temperatures' volumes, so they have only the softening that comes from swelling. The modes are grouped by frequency, and their Grüneisen parameters are weighted by heat capacity. Those, the thermal pressures and any compliances are at the volume of 0 K with zero-point motion, and the mean coefficient is the thermal pressure over three times the modulus there.", "Wavevectors q are in the reciprocal axes of the conventional cell.", "The remaining notes are on the crystal's structure and ground state.", "r²SCAN can give a metal moments that are too large, or that the real one lacks, and can choose the wrong order."], "values": {"mean_linear_expansion_at_300_K_1e-6_per_K": 11.3, "expansion_by_axis_at_300_K_1e-6_per_K": {"a": 11.8, "b": 11.8, "c": 10.5}, "thermal_pressure_by_axis_at_300_K_MPa_per_K": {"a": 2.1, "b": 2.1, "c": 1.9}, "compliances_at_0_K_per_TPa": {"S11 + S12": 8.45, "S13": -3.23, "S33": 12.6}, "mean_linear_expansion_by_temperature_1e-6_per_K": {"100 K": 7.7, "200 K": 10.6, "300 K": 11.3, "400 K": 11.7, "500 K": 11.8, "700 K": 12.0, "1000 K": 12.1, "1300 K": 12.3}, "mean_linear_expansion_from_300_to_1000_K_1e-6_per_K": 11.9, "fully_quasi_harmonic_expansion_at_300_K_1e-6_per_K": 11.9, "electrons_part_of_expansion_1e-6_per_K": 0.1, "mean_gruneisen_parameter_at_300_K": 1.34, "mean_frequency_by_third_of_the_modes_cm-1": {"lowest": 90, "middle": 140, "highest": 232}, "gruneisen_parameter_by_third_of_the_modes": {"lowest": 1.1, "middle": 1.3, "highest": 1.7}, "part_of_mean_expansion_by_third_of_the_modes_1e-6_per_K": {"lowest": 3.3, "middle": 3.6, "highest": 4.4}, "thermal_pressure_at_300_K_MPa_per_K": 2.1, "zero_point_swelling_percent_of_volume": 0.42, "volume_at_300_K_Å3_per_atom": 26.36, "density_at_300_K_g_per_cm3": 4.04, "static_bulk_modulus_GPa": 61, "bulk_modulus_at_0_K_GPa": 60, "bulk_modulus_at_300_K_GPa": 59, "heat_capacity_at_constant_pressure_at_300_K_J_per_K_mol_atoms": 24.6, "specific_heat_at_300_K_J_per_g_K": 0.383, "electrons_part_of_heat_capacity_J_per_K_mol_atoms": 0.6, "calculated_wavevectors": [{"at": "q = (1/4, 1/4, 1/4)", "modes_as_cm-1_and_gruneisen_parameter": [[50, 1.6], [51, 0.9], [72, 1.2], [77, 1.1], [80, 1.2], [83, 1.3], [83, 0.7], [88, 1.0], [89, 1.3], [90, 1.1], [91, 1.0], [95, 1.4], [97, 1.2], [98, 1.0], [102, 1.1], [106, 0.8], [108, 1.3], [109, 1.1], [111, 1.5], [113, 1.0], [114, 1.2], [116, 1.2], [116, 1.1], [118, 1.2], [120, 1.1], [123, 1.1], [124, 0.9], [126, 1.1], [127, 1.1], [130, 1.4], [132, 1.0], [133, 1.3], [137, 1.4], [138, 1.2], [139, 1.5], [141, 1.2], [183, 1.77], [187, 1.72], [191, 1.64], [200, 1.67], [204, 1.61], [206, 1.52], [207, 1.45], [210, 1.61], [213, 1.59], [213, 1.58], [215, 2.31], [218, 1.68], [219, 1.5], [219, 2.0], [222, 1.61], [225, 1.37], [226, 1.9], [227, 1.56], [228, 1.85], [232, 2.33], [283, 1.39], [286, 1.41], [291, 1.46], [293, 1.41]]}]}, "measured": ["Measured on Y3Al2 (phase not stated): density 4.101 g/cm³ (X-ray density)."], "structure": {"cell": {"a": 8.253, "c": 7.651}, "sites": [["Y", "4d", 0, 0.5, 0.25], ["Y", "4f", 0.1524, 0.1524, 0], ["Y", "4g", 0.2985, 0.7015, 0], ["Al", "8j", 0.3819, 0.3819, 0.1965]], "relaxed_in": "r²SCAN", "starting_structure": "a calculated one from the Materials Project"}, "ground_state": {"method": "r²SCAN", "program": "dft", "energy_above_hull_meV_per_atom": 0, "magnetic_order": "antiferromagnetic"}, "notes_on_the_results": {"notes": ["As a check, a set that samples the zone more coarsely (2 special wavevectors, in supercells of up to 40 atoms) gives a mean coefficient of 11.4 × 10⁻⁶/K and a mean Grüneisen parameter of 1.35, both at 300 K. Along an axis the two sets' coefficients differ by up to 1.0 × 10⁻⁶/K. Both sets were chosen by the learned potential PET-OMat, which gives 16.2 × 10⁻⁶/K for the mean coefficient at 300 K, on a structure that the potential relaxed and DFT didn't.", "In the coarser set of wavevectors, the Grüneisen parameters of the groups of modes differ by up to 0.03, and their mean frequencies by up to 1%.", "No mode at these wavevectors has a negative Grüneisen parameter.", "In DFT the crystal has no imaginary mode at the wavevectors that were calculated for these numbers, near the volume that zero-point motion gives it. The electrons are smeared by 0.25 eV, which can hide an instability that comes from states near the Fermi level. The crystal is stable throughout the zone in the learned potential PET-OMat, on a structure that the potential relaxed and DFT didn't.", "A separate calculation of its harmonic spectrum, by frozen waves, found no imaginary mode at its own wavevectors."]}, "run_times": {"this_property": ["The learned potential PET-OMat, relaxation, and quasi-harmonic phonons in supercells (20-atom unit cell): 2.5 min on 4 vCPUs (Intel Xeon).", "r²SCAN single point, 220 runs (spin-polarised): from 56 s (20 atoms, 96 k-points) to 25 min (80 atoms, 18 k-points) on 16 vCPUs, summing to 28 h.", "Together these used 448 vCPU-hours."]}}